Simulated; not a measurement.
{"material": "P6₃/mcm Zr₅Al₃C(10-10) on P2₁/m TaSe₃(001)", "family": "joints between two conductors", "design": {"substrate": "TaSe3", "film": "Zr5Al3C", "fit": 1}, "method": "One abrupt interface between two stoichiometric slabs in vacuum, at 0 K, with the film strained to the substrate. Indices are on the axes of each space group's standard setting. Each crystal was relaxed beforehand in r²SCAN+rVV10 in VASP. The learned potential PET-MAD ranked its faces and endings, and with D3 chose the arrangement, and but for magnetic metals and some other magnets set the film's thinning and inner displacements and each slab's far face, which DFT holds as they are. r²SCAN+rVV10 in our DFT code (PAW, 480 eV, dipole correction) relaxed up to 6 Å on each side of the interface, and the same atoms of each slab alone, for up to three pairs of endings. The values are those of the pair with the highest work of separation less the cost of its two cuts, which is the potential's less what the bare slabs gain in DFT.", "check_against_measurements": {"summary": "The works were compared with published values for 30 pairs. The 6 pairs of solid elements, whose values rest on estimated surface energies, were 0.27 J/m² off (root mean square), but the 24 of a metal on a carbide, nitride or boride, mostly measured as liquid drops and then raised by 28% (the median by which the solid metals' calculated surface energies exceed their liquids' measured surface tensions), were 1.3 J/m² too high on average, and their differences hardly beat predicting none (1.15 against 1.26 J/m²). The work functions of 41 faces, nearly all of elements, were 0.31 eV off, and 0.11 eV too low on average. Works between other compounds, and the distance, are unchecked. About a fifth of the library was added after this comparison: most of its magnets, ordered alloys and semimetals, every crystal of over 24 atoms, and those with Pr, Nd or a noble gas.", "properties": {"work of separation": {"bar": "missed, with an error in a change of 1.18 J/m², against a bar of 0.45 and 1.44 for predicting no change", "least_change_taken_as_resolved": "1.45 J/m²"}, "contact potential": {"bar": "missed, with an error in a change of 0.41 eV, against a bar of 0.30 and 0.82 for predicting no change", "least_change_taken_as_resolved": "0.45 eV"}}}, "warnings": ["Nothing tests how far the two crystals would react in time, or whether this interface could be grown. Other faces, endings or oxygen contents can give very different values."], "caution": "Some of these results are doubtful; see the notes after them.", "substrate": {"formula": "TaSe3", "space_group": "P2_1/m", "lattice_lengths_A": [9.876, 3.516, 10.539], "face": "(001)", "cells_in_the_ending": 1, "outer_planes_before_relaxing": "Se, Se₂ at 0.6 Å, Ta at 1.1 Å, Ta at 2.5 Å", "on_the_relaxed_bare_face": "each element's outermost atom lies at a depth of 0.0 Å for Se and 1.4 Å for Ta", "bare_work_function_eV": 5.59}, "film": {"formula": "Zr5Al3C", "space_group": "P6_3/mcm", "lattice_lengths_A": [8.297, 8.297, 5.617], "face": "(10-10)", "cells_in_the_ending": 1, "outer_planes_before_relaxing": "Al₂, Zr₂ at 0.5 Å, Zr₂ at 1.3 Å, Zr₂Al₂C₂ at 2.9 Å", "on_the_relaxed_bare_face": "each element's outermost atom lies at a depth of 0.0 Å for Al, 0.4 Å for Zr and 2.9 Å for C", "note": "The lattice lengths are the unstrained crystal's, and the bare levels the strained film's.", "bare_work_function_eV": 4.63}, "fit": "3 cells of Zr₅Al₃C(10-10) on 4 of TaSe₃(001), with [1-213] along [100], in 138.9 Å² and 236 atoms; the film is strained by +2.0% and −2.6% in the plane and +0.1% along its normal", "values": {"work_of_separation_J_per_m2": 1.8, "shortest_distance_across_A": 2.34, "contact_potential_eV": -0.96}, "standard_errors": {}, "definitions": {"work_of_separation_J_per_m2": "The energy to part the interface into two relaxed slabs, with the film still strained.", "shortest_distance_across_A": "The shortest distance between an atom of the substrate and one of the film.", "contact_potential_eV": "The film's work function less the substrate's, on the bare faces that join."}, "search": ["the learned potential PET-MAD, with D3's dispersion, relaxed 32 placings, and has a work of separation of 2.12 J/m² for this one", "TaSe₃ ends, before relaxing and in one cell of its face, in Se, Se₂ at 0.6 Å, Ta at 1.1 Å, Ta at 2.5 Å", "Zr₅Al₃C ends, before relaxing and in one cell of its face, in Al₂, Zr₂ at 0.5 Å, Zr₂ at 1.3 Å, Zr₂Al₂C₂ at 2.9 Å"], "other_endings": [], "bonding": "shortest distance across 2.34 Å (Al–Se, the film's atom first); contacts within 1.17 times their covalent radii and 0.7 Å of both atoms' shortest: Al–Se 5.0 per nm² at 2.34–2.56 Å, Zr–Se 14.4 per nm² at 2.65–3.09 Å, Al–Ta 1.4 per nm² at 2.85–3.04 Å, Zr–Ta 0.7 per nm² at 3.23 Å", "structure": {"cell_A": [[0.0, 9.876, 0.0], [-14.064, 0.0, 0.0], [0.0, 0.0, 48.0]], "symbols": "Se Se Se Ta Ta Se Se Se Se Se Se Ta Ta Se Se Se Se Se Se Ta Ta Se Se Se Se Se Se Ta Ta Se Se Se Se Se Se Ta Ta Se Se Se Se Se Se Ta Ta Se Se Se Se Se Se Ta Ta Se Se Se Se Se Se Ta Ta Se Se Se Se Se Se Ta Ta Se Se Se Se Se Se Ta Ta Se Se Se Se Se Se Ta Ta Se Se Se Se Se Se Ta Ta Se Se Se Se Se Se Ta Ta Se Se Se Se Se Se Ta Ta Se Se Se Se Se Se Ta Ta Se Se Se Se Se Se Ta Ta Se Se Se Al Al Zr Zr Zr Zr Zr Zr Al Al C C Zr Zr Zr Zr Al Al Al Al Zr Zr Zr Zr Zr Zr Al Al C C Zr Zr Zr Zr Al Al Al Al Zr Zr Zr Zr Zr Zr Al Al C C Zr Zr Zr Zr Al Al Al Al Zr Zr Zr Zr Zr Zr Al Al C C Zr Zr Zr Zr Al Al Al Al Zr Zr Zr Zr Zr Zr Al Al C C Zr Zr Zr Zr Al Al Al Al Zr Zr Zr Zr Zr Zr Al Al C C Zr Zr Zr Zr Al Al", "substrate_atoms": 128, "positions_from_the_learned_potential_A": [[-7.91, 9.42, 7.43], [-7.92, 6.3, 8.12], [-9.67, 3.51, 8.37], [-9.67, 8.17, 8.83], [-7.91, 4.4, 10.11], [-7.91, 9.16, 10.51], [-9.67, 2.49, 10.66], [-9.67, 6.25, 10.82], [-7.91, 4.48, 12.86], [-7.91, 8.24, 12.96], [-9.67, 1.61, 13.23], [-9.67, 6.35, 13.56], [-7.91, 2.58, 14.94], [-7.91, 7.17, 15.3], [-9.67, 4.47, 15.55], [-9.67, 0.93, 16.03], [-7.91, 2.91, 17.75], [-7.91, 9.25, 18.22], [-9.67, 6.55, 18.47], [-9.67, 1.26, 18.83], [-7.91, 7.37, 20.22], [-7.91, 2.24, 20.54], [-9.67, 5.48, 20.82], [-9.67, 9.24, 20.92], [-7.95, 7.55, 23.12], [-7.88, 1.4, 22.88], [-9.61, 4.45, 23.07], [-9.71, 9.51, 23.56], [-8.17, 5.4, 24.99], [-7.87, 0.23, 25.38], [-9.77, 6.86, 26.45], [-9.59, 3.32, 25.74], [-4.4, 9.42, 7.43], [-4.4, 6.3, 8.12], [-6.16, 3.51, 8.37], [-6.16, 8.17, 8.83], [-4.4, 4.4, 10.11], [-4.4, 9.16, 10.51], [-6.15, 2.49, 10.66], [-6.15, 6.25, 10.82], [-4.39, 4.48, 12.86], [-4.39, 8.24, 12.96], [-6.15, 1.61, 13.23], [-6.15, 6.35, 13.56], [-4.39, 2.58, 14.94], [-4.39, 7.17, 15.3], [-6.15, 4.47, 15.55], [-6.15, 0.93, 16.03], [-4.39, 2.91, 17.75], [-4.39, 9.25, 18.22], [-6.15, 6.55, 18.47], [-6.15, 1.26, 18.83], [-4.39, 7.37, 20.22], [-4.39, 2.24, 20.54], [-6.15, 5.48, 20.82], [-6.15, 9.24, 20.92], [-4.51, 7.39, 23.04], [-4.38, 1.43, 22.92], [-6.17, 4.53, 23.6], [-6.07, 9.44, 23.57], [-4.18, 5.34, 25.18], [-4.44, 0.11, 25.59], [-6.18, 6.94, 26.04], [-5.43, 3.41, 26.54], [-0.88, 9.42, 7.43], [-0.88, 6.3, 8.12], [-2.64, 3.51, 8.37], [-2.64, 8.17, 8.83], [-0.88, 4.4, 10.11], [-0.88, 9.16, 10.51], [-2.63, 2.49, 10.66], [-2.64, 6.25, 10.82], [-0.88, 4.48, 12.86], [-0.88, 8.24, 12.96], [-2.64, 1.61, 13.23], [-2.64, 6.35, 13.56], [-0.88, 2.58, 14.94], [-0.88, 7.17, 15.3], [-2.64, 4.47, 15.55], [-2.64, 0.93, 16.03], [-0.88, 2.91, 17.75], [-0.88, 9.25, 18.22], [-2.64, 6.55, 18.47], [-2.64, 1.26, 18.83], [-0.88, 7.37, 20.22], [-0.88, 2.24, 20.54], [-2.64, 5.48, 20.82], [-2.64, 9.24, 20.92], [-0.89, 7.53, 22.96], [-0.88, 1.0, 23.53], [-2.61, 4.46, 23.33], [-2.89, 9.31, 23.56], [-0.87, 5.49, 24.9], [-0.66, 0.33, 26.71], [-2.49, 7.41, 25.65], [-2.29, 4.04, 26.48], [-11.43, 9.42, 7.43], [-11.43, 6.3, 8.12], [-13.19, 3.51, 8.37], [-13.19, 8.17, 8.83], [-11.43, 4.4, 10.11], [-11.43, 9.16, 10.51], [-13.18, 2.49, 10.66], [-13.19, 6.25, 10.82], [-11.43, 4.48, 12.86], [-11.43, 8.24, 12.96], [-13.18, 1.61, 13.23], [-13.18, 6.35, 13.56], [-11.43, 2.58, 14.94], [-11.43, 7.17, 15.3], [-13.18, 4.47, 15.55], [-13.18, 0.93, 16.03], [-11.43, 2.91, 17.75], [-11.43, 9.25, 18.22], [-13.18, 6.55, 18.47], [-13.18, 1.26, 18.83], [-11.43, 7.37, 20.22], [-11.43, 2.24, 20.54], [-13.18, 5.48, 20.82], [-13.18, 9.24, 20.92], [-11.26, 7.44, 23.0], [-11.47, 1.43, 22.9], [-13.14, 4.6, 23.17], [-12.96, 9.3, 23.58], [-11.2, 5.42, 24.84], [-11.34, 0.24, 25.53], [-13.13, 7.32, 25.56], [-13.07, 3.98, 25.93], [-5.31, 3.2, 40.56], [-4.94, 8.89, 40.57], [-0.41, 2.75, 40.1], [-2.78, 4.39, 39.92], [-3.4, 1.02, 39.21], [-6.83, 1.17, 39.21], [-5.21, 3.39, 37.67], [-5.01, 8.67, 37.67], [-8.28, 9.19, 37.66], [-1.94, 2.88, 37.66], [-2.77, 9.33, 37.65], [-5.11, 1.09, 37.64], [-6.82, 1.17, 36.05], [-3.4, 1.02, 36.05], [-5.12, 6.04, 35.22], [-7.45, 7.68, 35.34], [-4.91, 8.86, 34.78], [-5.31, 3.21, 34.78], [-7.66, 9.79, 33.37], [-2.57, 2.28, 33.38], [-2.77, 9.32, 32.94], [-5.12, 1.1, 32.82], [-5.73, 7.6, 32.09], [-4.48, 4.44, 32.08], [-7.55, 0.09, 30.5], [-2.64, 2.07, 30.51], [-6.01, 2.59, 30.41], [-4.32, 9.49, 30.43], [-5.1, 6.02, 30.52], [-7.46, 7.67, 30.54], [-4.45, 4.38, 28.93], [-5.77, 7.56, 28.92], [-2.89, 9.23, 27.93], [-5.08, 1.16, 28.07], [-2.3, 1.99, 27.77], [-7.67, 9.67, 27.76], [-10.0, 6.49, 40.56], [-9.63, 2.31, 40.57], [-5.1, 6.04, 40.1], [-7.46, 7.68, 39.92], [-8.08, 4.31, 39.21], [-11.52, 4.46, 39.21], [-9.9, 6.68, 37.67], [-9.69, 2.08, 37.67], [-12.97, 2.6, 37.66], [-6.63, 6.17, 37.66], [-7.46, 2.74, 37.65], [-9.8, 4.39, 37.64], [-11.51, 4.47, 36.05], [-8.09, 4.31, 36.05], [-9.8, 9.33, 35.22], [-12.14, 1.1, 35.34], [-9.6, 2.28, 34.78], [-10.0, 6.5, 34.78], [-12.35, 3.21, 33.37], [-7.26, 5.57, 33.38], [-7.45, 2.74, 32.94], [-9.8, 4.39, 32.82], [-10.4, 1.03, 32.14], [-9.17, 7.75, 32.13], [-12.24, 3.42, 30.58], [-7.34, 5.38, 30.47], [-10.69, 5.88, 30.46], [-8.96, 2.92, 30.42], [-9.8, 9.33, 30.59], [-12.11, 1.1, 30.62], [-9.23, 7.74, 29.03], [-10.42, 0.99, 29.03], [-7.64, 2.62, 27.76], [-9.71, 4.56, 28.09], [-7.07, 5.37, 27.68], [-12.15, 3.07, 27.91], [-0.63, 9.78, 40.56], [-0.25, 5.6, 40.57], [-9.78, 9.33, 40.1], [-12.15, 1.1, 39.92], [-12.77, 7.6, 39.21], [-2.14, 7.75, 39.21], [-0.53, 0.1, 37.67], [-0.32, 5.38, 37.67], [-3.59, 5.89, 37.66], [-11.32, 9.46, 37.66], [-12.14, 6.03, 37.65], [-0.42, 7.68, 37.64], [-2.13, 7.76, 36.05], [-12.78, 7.6, 36.05], [-0.43, 2.74, 35.22], [-2.77, 4.39, 35.34], [-0.22, 5.57, 34.78], [-0.62, 9.79, 34.78], [-2.97, 6.5, 33.37], [-11.95, 8.86, 33.38], [-12.14, 6.03, 32.94], [-0.43, 7.68, 32.82], [-1.05, 4.33, 32.11], [-13.86, 1.15, 32.15], [-2.87, 6.66, 30.48], [-12.05, 8.68, 30.49], [-1.26, 9.11, 30.42], [-13.69, 6.24, 30.39], [-0.4, 2.75, 30.62], [-2.75, 4.35, 30.5], [-13.82, 1.14, 29.07], [-1.0, 4.28, 28.95], [-12.18, 5.98, 27.87], [-0.46, 7.7, 27.95], [-11.88, 8.88, 27.7], [-3.12, 6.44, 27.78]], "relaxed_positions_A": [[-7.91, 9.42, 7.43], [-7.92, 6.3, 8.12], [-9.67, 3.51, 8.37], [-9.67, 8.17, 8.83], [-7.91, 4.4, 10.11], [-7.91, 9.16, 10.51], [-9.67, 2.49, 10.66], [-9.67, 6.25, 10.82], [-7.91, 4.48, 12.86], [-7.91, 8.24, 12.96], [-9.67, 1.61, 13.23], [-9.67, 6.35, 13.56], [-7.91, 2.58, 14.94], [-7.91, 7.17, 15.3], [-9.67, 4.47, 15.55], [-9.67, 0.93, 16.03], [-7.91, 2.91, 17.75], [-7.91, 9.25, 18.22], [-9.67, 6.55, 18.47], [-9.67, 1.26, 18.83], [-7.91, 7.37, 20.22], [-7.91, 2.24, 20.54], [-9.67, 5.48, 20.82], [-9.67, 9.24, 20.92], [-7.95, 7.52, 23.1], [-7.88, 1.46, 22.91], [-9.6, 4.54, 23.2], [-9.63, 9.5, 23.58], [-8.03, 5.45, 25.04], [-7.94, 0.21, 25.4], [-9.74, 7.02, 26.4], [-9.57, 3.43, 25.89], [-4.4, 9.42, 7.43], [-4.4, 6.3, 8.12], [-6.16, 3.51, 8.37], [-6.16, 8.17, 8.83], [-4.4, 4.4, 10.11], [-4.4, 9.16, 10.51], [-6.15, 2.49, 10.66], [-6.15, 6.25, 10.82], [-4.39, 4.48, 12.86], [-4.39, 8.24, 12.96], [-6.15, 1.61, 13.23], [-6.15, 6.35, 13.56], [-4.39, 2.58, 14.94], [-4.39, 7.17, 15.3], [-6.15, 4.47, 15.55], [-6.15, 0.93, 16.03], [-4.39, 2.91, 17.75], [-4.39, 9.25, 18.22], [-6.15, 6.55, 18.47], [-6.15, 1.26, 18.83], [-4.39, 7.37, 20.22], [-4.39, 2.24, 20.54], [-6.15, 5.48, 20.82], [-6.15, 9.24, 20.92], [-4.47, 7.45, 23.04], [-4.4, 1.42, 22.95], [-6.13, 4.57, 23.6], [-6.16, 9.41, 23.64], [-4.22, 5.52, 25.17], [-4.45, 0.26, 25.59], [-6.15, 7.22, 25.98], [-5.42, 3.59, 26.57], [-0.88, 9.42, 7.43], [-0.88, 6.3, 8.12], [-2.64, 3.51, 8.37], [-2.64, 8.17, 8.83], [-0.88, 4.4, 10.11], [-0.88, 9.16, 10.51], [-2.63, 2.49, 10.66], [-2.64, 6.25, 10.82], [-0.88, 4.48, 12.86], [-0.88, 8.24, 12.96], [-2.64, 1.61, 13.23], [-2.64, 6.35, 13.56], [-0.88, 2.58, 14.94], [-0.88, 7.17, 15.3], [-2.64, 4.47, 15.55], [-2.64, 0.93, 16.03], [-0.88, 2.91, 17.75], [-0.88, 9.25, 18.22], [-2.64, 6.55, 18.47], [-2.64, 1.26, 18.83], [-0.88, 7.37, 20.22], [-0.88, 2.24, 20.54], [-2.64, 5.48, 20.82], [-2.64, 9.24, 20.92], [-0.9, 7.56, 22.97], [-0.9, 1.12, 23.47], [-2.61, 4.56, 23.4], [-2.83, 9.36, 23.62], [-0.81, 5.63, 24.95], [-0.72, 0.55, 26.72], [-2.48, 7.55, 25.7], [-2.3, 4.22, 26.46], [-11.43, 9.42, 7.43], [-11.43, 6.3, 8.12], [-13.19, 3.51, 8.37], [-13.19, 8.17, 8.83], [-11.43, 4.4, 10.11], [-11.43, 9.16, 10.51], [-13.18, 2.49, 10.66], [-13.19, 6.25, 10.82], [-11.43, 4.48, 12.86], [-11.43, 8.24, 12.96], [-13.18, 1.61, 13.23], [-13.18, 6.35, 13.56], [-11.43, 2.58, 14.94], [-11.43, 7.17, 15.3], [-13.18, 4.47, 15.55], [-13.18, 0.93, 16.03], [-11.43, 2.91, 17.75], [-11.43, 9.25, 18.22], [-13.18, 6.55, 18.47], [-13.18, 1.26, 18.83], [-11.43, 7.37, 20.22], [-11.43, 2.24, 20.54], [-13.18, 5.48, 20.82], [-13.18, 9.24, 20.92], [-11.32, 7.5, 23.0], [-11.45, 1.43, 22.89], [-13.14, 4.66, 23.23], [-13.05, 9.37, 23.61], [-11.24, 5.52, 24.88], [-11.36, 0.32, 25.45], [-13.15, 7.48, 25.59], [-13.07, 4.13, 26.03], [-5.37, 3.42, 40.66], [-4.99, 9.11, 40.67], [-0.46, 2.97, 40.21], [-2.83, 4.61, 40.02], [-3.45, 1.24, 39.32], [-6.88, 1.39, 39.31], [-5.27, 3.62, 37.77], [-5.06, 8.89, 37.77], [-8.33, 9.41, 37.76], [-1.99, 3.1, 37.77], [-2.82, 9.55, 37.75], [-5.16, 1.32, 37.74], [-6.87, 1.4, 36.15], [-3.45, 1.24, 36.15], [-5.17, 6.26, 35.32], [-7.5, 7.9, 35.44], [-4.96, 9.08, 34.89], [-5.36, 3.43, 34.88], [-7.71, 10.01, 33.48], [-2.62, 2.5, 33.48], [-2.82, 9.55, 33.04], [-5.17, 1.32, 32.92], [-5.78, 7.82, 32.19], [-4.53, 4.68, 32.17], [-7.6, 0.32, 30.61], [-2.69, 2.29, 30.58], [-6.03, 2.78, 30.51], [-4.36, 9.73, 30.53], [-5.15, 6.25, 30.59], [-7.49, 7.91, 30.61], [-4.55, 4.59, 29.01], [-5.8, 7.83, 29.0], [-2.89, 9.43, 28.01], [-5.08, 1.39, 28.13], [-2.35, 2.21, 27.8], [-7.7, 10.02, 27.83], [-10.05, 6.71, 40.66], [-9.68, 2.53, 40.67], [-5.15, 6.26, 40.21], [-7.52, 7.9, 40.02], [-8.14, 4.53, 39.32], [-11.57, 4.68, 39.31], [-9.95, 6.91, 37.77], [-9.75, 2.31, 37.77], [-13.02, 2.82, 37.76], [-6.68, 6.4, 37.77], [-7.51, 2.96, 37.75], [-9.85, 4.61, 37.74], [-11.56, 4.69, 36.15], [-8.14, 4.53, 36.15], [-9.86, 9.55, 35.32], [-12.19, 1.32, 35.44], [-9.65, 2.5, 34.89], [-10.05, 6.72, 34.88], [-12.4, 3.43, 33.48], [-7.31, 5.79, 33.48], [-7.51, 2.96, 33.04], [-9.86, 4.61, 32.92], [-10.45, 1.24, 32.24], [-9.22, 7.97, 32.21], [-12.31, 3.64, 30.68], [-7.38, 5.61, 30.52], [-10.74, 6.12, 30.54], [-9.01, 3.17, 30.53], [-9.84, 9.54, 30.65], [-12.15, 1.33, 30.68], [-9.23, 7.98, 29.08], [-10.43, 1.23, 29.13], [-7.61, 2.98, 27.96], [-9.75, 4.8, 28.15], [-7.14, 5.74, 27.73], [-12.17, 3.28, 28.01], [-0.68, 10.0, 40.66], [-0.3, 5.82, 40.67], [-9.84, 9.56, 40.21], [-12.2, 1.32, 40.02], [-12.82, 7.83, 39.32], [-2.19, 7.97, 39.31], [-0.58, 0.32, 37.77], [-0.37, 5.6, 37.77], [-3.65, 6.12, 37.76], [-11.37, 9.69, 37.77], [-12.2, 6.26, 37.75], [-0.48, 7.9, 37.74], [-2.18, 7.98, 36.15], [-12.83, 7.83, 36.15], [-0.48, 2.97, 35.32], [-2.82, 4.61, 35.44], [-0.27, 5.79, 34.89], [-0.67, 10.01, 34.88], [-3.02, 6.72, 33.48], [-12.0, 9.08, 33.48], [-12.19, 6.26, 33.04], [-0.48, 7.9, 32.92], [-1.11, 4.56, 32.18], [-13.92, 1.37, 32.22], [-2.93, 6.9, 30.54], [-12.1, 8.9, 30.56], [-1.28, 9.32, 30.5], [-13.71, 6.45, 30.48], [-0.45, 2.97, 30.66], [-2.81, 4.58, 30.56], [-13.86, 1.36, 29.12], [-1.07, 4.51, 29.0], [-12.2, 6.21, 27.89], [-0.48, 7.89, 28.01], [-11.9, 9.2, 27.74], [-3.22, 6.62, 27.81]], "largest_force_eV_per_A": 0.066}, "notes_on_the_results": {"warnings": ["The joined cell has rearranged, moving an atom of Se in TaSe₃ by 1.4 Å, and another search could end elsewhere.", "The crystals have begun to react or mix, and the values include that. These atoms have lost at least half of their shortest bonds to their own crystal, and are bonded to the other: 1 Se of TaSe₃ (from Ta to Al)."]}, "run_times": ["structure search with the learned potential PET-MAD and D3 (236 atoms): 386 s on 16 vCPUs (Intel Xeon).", "r²SCAN+rVV10 relaxation of a slab in our DFT code, 3 runs (108 to 236 atoms): 180 to 3,847 s each on 16 vCPUs (AMD EPYC).", "r²SCAN+rVV10 single point of a slab in our DFT code (236 atoms): 677 s on 60 vCPUs (Intel Xeon).", "r²SCAN+rVV10 single point of a slab in our DFT code, 2 runs (108 to 128 atoms): 74 to 271 s each on 16 vCPUs (AMD EPYC, Intel Xeon)."]}